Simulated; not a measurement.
{"formula": "Fe3(BO3)2", "space_group": "Pnnm", "property": "phonon spectrum", "method": {"name": "harmonic phonons by finite displacements in r²SCAN+U", "program": "The DFT code for the forces and phonopy 4.13 for the interpolation, with our own scripts for the force constants and sums", "known_error": "In our tests of r²SCAN on magnetic insulators, mostly with a U, the highest optical frequency at Γ, without any longitudinal shift, was typically 1% from the measured one and at worst 35% (17 crystals), and the entropy, which lacks the spins' part, up to 22% too low (4)."}, "notes": ["The force constants are from frozen waves at 8 distinct wavevectors, on a superlattice that is at least 9 Å across.", "The LO–TO splitting is from Born charges and ε∞ found by perturbation theory with PBEsol+U, on the crystal as relaxed in PBEsol+U, with a U of 3.5 eV on Fe, so the longitudinal modes and the highest frequency are less sure than the rest.", "The optical frequencies at Γ are without the shift of the longitudinal modes.", "On a superlattice under 10 Å across the displacements may be off by 5% or more, since it has few of the long waves on which they rest.", "The sums over the modes are given whether or not the crystal survives to each temperature, and leave out anharmonicity, thermal expansion and the spins' part.", "An instability between the calculated wavevectors could be missed, as could a weak one to a uniform strain.", "The Debye temperature is that of a Debye spectrum with the same mean frequency, and can lie far from the usual one, which rests on the sound waves.", "The dispersion's lines are in the reciprocal axes of the conventional cell, and run from Γ up to the wave that doubles the primitive cell. A point with * is interpolated, which is least sure for the lowest branches, and can make a real mode imaginary. At ζ = 0 the longitudinal modes have their shift for that direction. On a superlattice under 10 Å across, a low mode with * can be off by half or more, as one was in our test of HfVGe.", "Wavevectors q are in the reciprocal axes of the conventional cell.", "The remaining notes are on the crystal's structure and ground state.", "In our tests on oxides, the gap in r²SCAN with a U missed measured ones by 0.5 eV on average, and was about as often too wide as too narrow.", "r²SCAN+U can choose the wrong magnetic order, or give one to a crystal that really has none."], "caution": "The crystal's structure or ground state is in some doubt; see the notes after the results.", "structure": {"cell": {"a": 4.598, "b": 5.542, "c": 8.591}, "sites": [["Fe", "2a", 0, 0, 0], ["Fe", "4f", 0, 0.5, 0.189], ["B", "4g", 0.4581, 0.2582, 0], ["O", "4g", 0.2496, 0.6926, 0], ["O", "8h", 0.1953, 0.7195, 0.363]], "relaxed_in": "r²SCAN+U (U = 2.5 eV on Fe)", "starting_structure": "a calculated one from the Open Quantum Materials Database"}, "values": {"has_imaginary_modes": false, "highest_frequency_cm-1": 1386, "optical_frequencies_at_gamma_cm-1": [113, 114, 115, 130, 139, 143, 156, 164, 166, 177, 188, 200, 201, 223, 226, 234, 238, 255, 258, 262, 264, 265, 270, 282, 288, 296, 301, 303, 304, 310, 329, 332, 367, 370, 373, 398, 403, 405, 457, 543, 568, 572, 583, 613, 622, 643, 653, 677, 687, 764, 770, 901, 902, 916, 916, 1158, 1171, 1179, 1246, 1257, 1261, 1276, 1286], "highest_longitudinal_frequency_at_gamma_cm-1": 1385, "frequencies_at_zone_boundary_cm-1": {"q = (0, 0, 1/2)": [60, 60, 67, 67, 121, 121, 133, 133, 158, 158, 176, 176, 176, 176, 198, 198, 222, 222, 243, 243, 243, 243, 265, 265, 266, 266, 282, 282, 304, 304, 316, 316, 347, 347, 352, 352, 378, 378, 401, 401, 431, 431, 556, 556, 579, 579, 618, 618, 649, 649, 682, 682, 767, 767, 901, 901, 916, 916, 1170, 1170, 1251, 1251, 1268, 1268, 1289, 1289], "q = (0, 1/2, 0)": [87, 87, 91, 91, 120, 120, 133, 133, 138, 138, 166, 166, 189, 189, 194, 194, 229, 229, 250, 250, 251, 251, 264, 264, 280, 280, 284, 284, 300, 300, 328, 328, 333, 333, 348, 348, 365, 365, 414, 414, 418, 418, 560, 560, 577, 577, 629, 629, 643, 643, 733, 733, 765, 765, 903, 903, 915, 915, 1162, 1162, 1227, 1227, 1253, 1253, 1266, 1266], "q = (0, 1/2, 1/2)": [90, 90, 106, 106, 116, 116, 132, 132, 143, 143, 162, 162, 195, 195, 211, 211, 218, 218, 233, 233, 266, 266, 267, 267, 272, 272, 277, 277, 310, 310, 322, 322, 333, 333, 361, 361, 367, 367, 400, 400, 417, 417, 568, 568, 570, 570, 631, 631, 641, 641, 739, 739, 752, 752, 902, 902, 915, 915, 1192, 1192, 1213, 1213, 1259, 1259, 1260, 1260], "q = (1/2, 1/2, 0)": [101, 101, 119, 119, 135, 135, 152, 152, 171, 171, 180, 180, 182, 182, 206, 206, 218, 218, 220, 220, 238, 238, 259, 259, 275, 275, 286, 286, 308, 308, 320, 320, 344, 344, 372, 372, 387, 387, 390, 390, 413, 413, 577, 577, 583, 583, 604, 604, 610, 610, 737, 737, 741, 741, 906, 906, 913, 913, 1187, 1187, 1203, 1203, 1300, 1300, 1317, 1317], "q = (1/2, 1/2, 1/2)": [104, 104, 119, 119, 144, 144, 159, 159, 163, 163, 177, 177, 182, 182, 190, 190, 218, 218, 235, 235, 236, 236, 253, 253, 281, 281, 285, 285, 308, 308, 319, 319, 346, 346, 366, 366, 386, 386, 395, 395, 416, 416, 577, 577, 579, 579, 606, 606, 610, 610, 737, 737, 741, 741, 906, 906, 912, 912, 1187, 1187, 1202, 1202, 1300, 1300, 1317, 1317], "q = (1/2, 0, 1/2)": [110, 110, 117, 117, 126, 126, 154, 154, 156, 156, 174, 174, 181, 181, 202, 202, 212, 212, 217, 217, 231, 231, 244, 244, 263, 263, 277, 277, 333, 333, 344, 344, 348, 348, 356, 356, 393, 393, 397, 397, 428, 428, 572, 572, 581, 581, 602, 602, 620, 620, 685, 685, 772, 772, 901, 901, 918, 918, 1186, 1186, 1204, 1204, 1266, 1266, 1372, 1372], "q = (1/2, 0, 0)": [111, 111, 113, 113, 124, 124, 150, 150, 167, 167, 168, 168, 180, 180, 199, 199, 205, 205, 228, 228, 237, 237, 241, 241, 264, 264, 279, 279, 322, 322, 339, 339, 351, 351, 360, 360, 396, 396, 398, 398, 425, 425, 572, 572, 585, 585, 600, 600, 618, 618, 685, 685, 772, 772, 902, 902, 918, 918, 1174, 1174, 1218, 1218, 1265, 1265, 1372, 1372]}, "dispersion_cm-1": {"(ζ, 0, 0)": {"ζ = 0": [0, 0, 0, 114, 115, 118, 130, 139, 143, 164, 166, 167, 177, 188, 200, 201, 223, 226, 235, 238, 255, 258, 262, 263, 265, 270, 282, 288, 301, 303, 304, 310, 328, 332, 367, 370, 373, 382, 398, 403, 440, 457, 543, 568, 572, 583, 616, 622, 643, 653, 682, 687, 764, 770, 901, 902, 915, 916, 1158, 1171, 1179, 1246, 1257, 1276, 1286, 1385], "ζ = 1/4*": [60, 68, 109, 123, 132, 136, 141, 142, 153, 156, 163, 172, 172, 185, 197, 199, 211, 213, 229, 239, 244, 250, 261, 262, 264, 271, 280, 284, 289, 308, 322, 327, 331, 349, 363, 367, 372, 389, 393, 421, 433, 436, 558, 572, 579, 585, 607, 613, 627, 635, 683, 688, 768, 772, 900, 903, 917, 917, 1165, 1179, 1184, 1255, 1260, 1260, 1321, 1386], "ζ = 1/2": [111, 111, 113, 113, 124, 124, 150, 150, 167, 167, 168, 168, 180, 180, 199, 199, 205, 205, 228, 228, 237, 237, 241, 241, 264, 264, 279, 279, 322, 322, 339, 339, 351, 351, 360, 360, 396, 396, 398, 398, 425, 425, 572, 572, 585, 585, 600, 600, 618, 618, 685, 685, 772, 772, 902, 902, 918, 918, 1174, 1174, 1218, 1218, 1265, 1265, 1372, 1372]}, "(0, ζ, 0)": {"ζ = 0": [0, 0, 0, 113, 114, 117, 130, 139, 143, 156, 164, 166, 177, 188, 200, 201, 226, 234, 234, 238, 255, 258, 262, 263, 265, 270, 282, 288, 296, 303, 304, 310, 329, 330, 367, 370, 371, 373, 403, 405, 418, 457, 543, 568, 572, 583, 613, 632, 643, 653, 677, 757, 764, 770, 901, 902, 915, 916, 1158, 1171, 1179, 1246, 1257, 1261, 1283, 1286], "ζ = 1/4*": [45, 48, 105, 109, 118, 120, 129, 134, 140, 145, 151, 155, 172, 190, 197, 216, 231, 238, 239, 241, 244, 254, 263, 270, 272, 278, 286, 289, 291, 299, 313, 322, 323, 327, 355, 363, 370, 388, 393, 411, 414, 445, 549, 568, 571, 582, 619, 633, 641, 650, 696, 755, 762, 769, 902, 902, 915, 915, 1159, 1167, 1194, 1248, 1258, 1259, 1267, 1277], "ζ = 1/2": [87, 87, 91, 91, 120, 120, 133, 133, 138, 138, 166, 166, 189, 189, 194, 194, 229, 229, 250, 250, 251, 251, 264, 264, 280, 280, 284, 284, 300, 300, 328, 328, 333, 333, 348, 348, 365, 365, 414, 414, 418, 418, 560, 560, 577, 577, 629, 629, 643, 643, 733, 733, 765, 765, 903, 903, 915, 915, 1162, 1162, 1227, 1227, 1253, 1253, 1266, 1266]}, "(0, 0, ζ)": {"ζ = 0": [0, 0, 0, 113, 114, 115, 130, 139, 143, 156, 166, 167, 177, 188, 200, 201, 223, 226, 234, 238, 255, 258, 262, 265, 270, 282, 283, 296, 301, 303, 304, 310, 329, 332, 367, 370, 370, 373, 398, 403, 405, 459, 543, 568, 572, 586, 613, 622, 643, 653, 677, 687, 764, 770, 901, 902, 915, 916, 1158, 1179, 1246, 1257, 1261, 1276, 1279, 1286], "ζ = 1/4*": [30, 34, 69, 91, 96, 124, 138, 140, 148, 160, 163, 168, 179, 187, 199, 211, 221, 227, 231, 234, 249, 253, 263, 263, 265, 277, 282, 292, 299, 304, 310, 325, 328, 335, 363, 365, 375, 376, 399, 404, 410, 451, 547, 564, 574, 584, 614, 621, 645, 652, 679, 686, 765, 769, 901, 902, 916, 916, 1162, 1177, 1248, 1255, 1263, 1274, 1284, 1289], "ζ = 1/2": [60, 60, 67, 67, 121, 121, 133, 133, 158, 158, 176, 176, 176, 176, 198, 198, 222, 222, 243, 243, 243, 243, 265, 265, 266, 266, 282, 282, 304, 304, 316, 316, 347, 347, 352, 352, 378, 378, 401, 401, 431, 431, 556, 556, 579, 579, 618, 618, 649, 649, 682, 682, 767, 767, 901, 901, 916, 916, 1170, 1170, 1251, 1251, 1268, 1268, 1289, 1289]}}, "density_of_states": {"bin_width_cm-1": 100, "percent_of_modes": [3, 20, 21, 16, 4, 6, 7, 5, 0, 6, 0, 3, 7, 2]}, "mean_frequency_cm-1": 481, "mean_frequency_by_element_cm-1": {"Fe": 194, "B": 882, "O": 491}, "debye_temperature_of_the_mean_frequency_K": 923, "widest_gap_cm-1": 240, "branch_groups": [{"branches": 42, "range_cm-1": [0, 459], "kinetic_energy_percent": {"O": 51, "Fe": 43}}, {"branches": 4, "range_cm-1": [543, 586], "kinetic_energy_percent": {"O": 93}}, {"branches": 4, "range_cm-1": [598, 653], "kinetic_energy_percent": {"O": 88, "B": 11}}, {"branches": 4, "range_cm-1": [677, 772], "kinetic_energy_percent": {"B": 70, "O": 29}}, {"branches": 2, "range_cm-1": [900, 906], "kinetic_energy_percent": {"O": 99}}, {"branches": 2, "range_cm-1": [912, 918], "kinetic_energy_percent": {"O": 98}}, {"branches": 8, "range_cm-1": [1158, 1386], "kinetic_energy_percent": {"B": 74, "O": 26}}], "zero_point_energy_meV_per_atom": 89.5, "vibrational_free_energy_meV_per_atom": {"50 K": 89, "100 K": 88, "200 K": 81, "298 K": 67, "600 K": -7, "1000 K": -157}, "vibrational_entropy_J_per_K_mol_atoms": {"50 K": 0.7, "100 K": 3.6, "200 K": 10.5, "298 K": 16.5, "600 K": 30.0, "1000 K": 41.6}, "isochoric_heat_capacity_J_per_K_mol_atoms": {"50 K": 2.0, "100 K": 6.8, "200 K": 13.2, "298 K": 16.7, "600 K": 21.6, "1000 K": 23.5}, "isochoric_specific_heat_at_298_K_J_per_g_K": 0.645, "mean_on_site_force_constant_N_per_m": {"Fe": 151, "B": 595, "O": 307}, "rms_displacement_along_one_axis_at_298_K_Å": {"Fe": 0.079, "B": 0.073, "O": 0.081}, "rms_displacement_along_one_axis_at_0_K_Å": {"Fe": 0.043, "B": 0.052, "O": 0.055}, "rms_displacement_by_axis_at_298_K_Å": {"Fe": {"a": 0.083, "b": 0.074, "c": 0.079}, "B": {"a": 0.068, "b": 0.075, "c": 0.076}, "O": {"a": 0.074, "b": 0.088, "c": 0.079}}}, "ground_state": {"method": "r²SCAN+U", "program": "dft", "energy_above_hull_meV_per_atom": 5, "magnetic_order": "antiferromagnetic"}, "notes_on_the_results": {"notes": ["The zone's boundary is listed only where a wave doubles the cell. The softest mode there has 63% of its kinetic energy on Fe and 30% on O, and moves the atoms mostly along b.", "The forces are those of its calculated antiferromagnetic order at 0 K.", "The remaining notes are on the crystal's structure and ground state.", "The lowest calculated mixture of competing phases rests on the fitted energy of Fe, with which that metal's compounds are usually off by 0.1 eV for each of its atoms, and seldom by over 0.3. Alloys and other metal-rich compounds of Fe are left out in r²SCAN+U, and one of them might lower the mixture."]}, "run_times": {"this_property": ["r²SCAN+U single point, 92 runs (spin-polarised): from 25 s (22 atoms, 96 k-points) to 5.5 min (44 atoms, 48 k-points) on 16 vCPUs, summing to 4.2 h.", "PBEsol+U single point, 4 runs (22 atoms, spin-polarised): from 11 s (24 k-points, light settings) to 56 s (48 k-points) on 4 vCPUs (Intel Xeon), summing to 2.1 min.", "PBEsol+U single point (22 atoms, 180 k-points, spin-polarised): 34 s on 16 vCPUs (Intel Xeon).", "PBEsol+U search for the lowest filling of the orbitals, 2 runs (22 atoms, 18 k-points, spin-polarised, light settings): 38 to 83 s each on 4 vCPUs (Intel Xeon).", "PBEsol+U relaxation (22 atoms, 48 k-points, spin-polarised, 7 steps): 11 s on 16 vCPUs (AMD EPYC).", "PBEsol+U single point with band energies, 2 runs (22 atoms, 180 k-points, spin-polarised): 22 s (bands at 27 k-points) and 87 s (bands at 99 k-points) on 16 vCPUs (Intel Xeon).", "PBEsol+U DFPT permittivity and Born charges with their ground state (22 atoms, 90 k-points, 144-point k-mesh for the field's response in a reduced basis, spin-polarised): 2.6 min on 16 vCPUs (AMD EPYC).", "phonopy, phonon spectrum and thermal properties from given force constants (22 atoms): 5 s on 4 vCPUs (AMD EPYC).", "phonopy, phonon density of states from given force constants (22 atoms): 3 s on 4 vCPUs (AMD EPYC).", "phonopy, phonon dispersion from given force constants (22 atoms): 2 s on 4 vCPUs (AMD EPYC).", "Together these used 68 vCPU-hours."]}}